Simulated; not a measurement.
{"formula": "Sn2SbSe6", "space_group": "C2/m", "property": "Mössbauer parameters", "of": {"nucleus": "121Sb"}, "method": {"name": "r²SCAN+rVV10", "program": "dft", "known_error": "In our tests its isomer shifts missed 16 measured ones by 0.5 mm/s on average, and its quadrupole couplings missed 83 measured ones of various elements, three of them Sb's, by 10% in the median."}, "notes": ["The parameters are for atoms at rest. Velocities are for the γ ray of 37.13 keV. The coupling is eQVzz, for the ground level's tabulated quadrupole moment Q of −543 mb (Stone, IAEA, INDC(NDS)-0833, 2021).", "The isomer shift is against InSb, from the density at the nucleus by a straight line that is fitted to the measured shifts of 16 sites. In our tests that line put InSb itself at +0.47 mm/s, and not at zero. How well it ranks similar crystals hasn't been tested.", "Spin–orbit coupling is left out, which can move the gradients at and beside Sn and Sb. In our tests it moved some heavy elements' by next to nothing, and Bi's in Bi₂Se₃ by over half."], "values": {"sites": {"Sb": {"isomer_shift_mm_per_s": -3.33, "quadrupole_coupling_mm_per_s": 0.64, "Vzz_1e21_V_per_m2": -1.46, "asymmetry": 0.72, "Vzz_axis": "along b"}}}, "structure": {"cell": {"a": 16.845, "b": 3.814, "c": 7.611, "beta": 102.84}, "sites": [["Sn", "4i", 0.3325, 0, 0.6647], ["Sb", "2a", 0, 0, 0], ["Se", "4i", 0.1689, 0, 0.0827], ["Se", "4i", 0.1675, 0, 0.5884], ["Se", "4i", 0.499, 0, 0.7365]], "relaxed_in": "r²SCAN+rVV10", "starting_structure": "a calculated one from the Alexandria database"}, "ground_state": {"method": "r²SCAN+rVV10", "program": "dft", "energy_above_hull_meV_per_atom": 21, "magnetic_order": "none"}, "notes_on_the_results": {"notes": ["By Löwdin's projections, Sb's valence shell holds 1.73 s and 2.54 p electrons, of which the p orbital along the axis of Vzz holds 0.86 electrons, and the two across it 0.84 each on average. These counts move charge from anions to cations, so they compare only between sites with like neighbours, and to about 0.03 electron. In our tests an imbalance of under 0.2 electron followed the gradient poorly. In a few test crystals an s electron was worth about −19 mm/s of shift, and a p electron +1."]}, "run_times": {"this_property": ["r²SCAN+rVV10 single point with electric field gradients, 2 runs (9 atoms): 26 s (972 k-points) and 41 s (1,728 k-points) on 16 vCPUs (AMD EPYC).", "r²SCAN+rVV10 single point (9 atoms, 392 k-points): 23 s on 16 vCPUs (AMD EPYC).", "Together these used 24 vCPU-minutes."]}}